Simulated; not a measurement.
{"formula": "K2CuAuBr6", "space_group": "I4/mmm", "property": "Mössbauer parameters", "of": {"nucleus": "197Au"}, "method": {"name": "r²SCAN+rVV10", "program": "dft", "known_error": "Those of linear gold(I) were 11 to 38% too small, and those of square-planar gold(III) up to 1.9 mm/s off, most of all where the measured one is near zero."}, "notes": ["Spin–orbit coupling is left out, which can move the gradients at and beside Au. In our tests it moved some heavy elements' by next to nothing, and Bi's in Bi₂Se₃ by over half.", "The remaining notes are on the crystal's structure and ground state.", "r²SCAN binds monovalent Cu in halides too weakly against divalent Cu and the metal, by 0.3 to 0.5 eV for each Cu atom in our tests against measurement. So it makes the real CuCl, CuBr and CuI unstable, and halides with less Cu too stable.", "r²SCAN+rVV10 puts Cu's and Ag's filled d levels too high, so such a compound's gap is typically 1 to 2 eV too narrow, and can close."], "values": {"sites": {"Au": {"isomer_shift_mm_per_s": null, "quadrupole_splitting_mm_per_s": 0.04, "Vzz_1e21_V_per_m2": 0.36, "asymmetry": 0, "Vzz_axis": "along c"}}}, "structure": {"cell": {"a": 7.371, "c": 10.888}, "sites": [["K", "4d", 0, 0.5, 0.25], ["Cu", "2a", 0, 0, 0], ["Au", "2b", 0, 0, 0.5], ["Br", "4e", 0, 0, 0.2135], ["Br", "8h", 0.2604, 0.2604, 0]], "relaxed_in": "r²SCAN+rVV10", "starting_structure": "a calculated one from the Open Quantum Materials Database"}, "ground_state": {"method": "r²SCAN+rVV10", "program": "dft", "energy_above_hull_meV_per_atom": 22, "magnetic_order": "none"}, "notes_on_the_results": {"notes": ["The parameters are for atoms at rest. Velocities are for the γ ray of 77.3 keV. The splitting has the sign of eQVzz, for the ground level's tabulated quadrupole moment Q of +547 mb (Stone, IAEA, INDC(NDS)-0833, 2021).", "At Au the isomer shift comes out as −0.66 mm/s.", "By Löwdin's projections in the DFT code, Au's d orbitals hold 9.47 electrons, and dxy + dx²−y² − (dxz + dyz)/2 − dz² is −0.39, with z along the axis of Vzz. These counts move charge from anions to cations, so they compare only between sites with like neighbours, and to about 0.03 electron. A positive imbalance makes Vzz more positive, but uneven p orbitals, which aren't counted, often outweigh it.", "The isomer shift is against a source in Pt, from the density at the nucleus by a straight line that is fitted to the measured shifts of 12 sites. It misses those by nearly a fifth of their range, so the shift isn't given as a value."]}, "run_times": {"this_property": ["r²SCAN+rVV10 single point with electric field gradients (10 atoms, 5×5×5 k-mesh): 8 s on 4 vCPUs (Intel Xeon).", "r²SCAN+rVV10 single point (10 atoms, 5×5×5 k-mesh): 29 s on 4 vCPUs (Intel Xeon).", "Together these used 2.5 vCPU-minutes."]}}